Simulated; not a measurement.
{"material": "amorphous SiO₂/largely crystalline HfO₂ with an oxide layer of 75% Pb and 25% V", "family": "dipole layers between amorphous silica and largely crystalline hafnia", "design": {"dopant": "Pb", "codopant": "V", "share": 25}, "added_cations_1e14_per_cm2": {"Pb": 5.44, "V": 1.81}, "method": "Learned potentials made this structure. NEP89 quenched the two films, and PET-MAD relaxed them, and then, with every mass set to 25 u, melted the middle of the stack at 5000 K, held it at 3200 K for 4.5 ps, cooled it to 1400 K in 9 ps and then to 100 K, and relaxed it. r²SCAN at 500 eV (PAW, Γ point, dipole correction) then relaxed it for up to 12 steps, towards 0.12 eV/Å. Atoms tagged 0 stayed where the potentials put them, and those tagged 2 moved as one body. The undoped stacks' and crystalline oxides' values were calculated beforehand in the DFT code, with the same PAW files. A threshold shift is the vacuum step of a blank, which is the same stack with a layer of HfO₂, less this stack's.", "check_against_measurements": "This method missed its check: for six elements, differences between mean shifts were 0.32 V off, where 0.25 was allowed and predicting no change gives 0.44. That supports a large change's direction, and not its size. The other quantities are unchecked. No measured shift was compared for Pb. No measured shift was compared for V.", "limits": "There is no silicon channel, gate metal or fixed charge, and the layer was put at the interface by hand. The potentials have no explicit long-range electrostatics. PET-MAD's energies favour large dipoles more than r²SCAN's do, so it probably exaggerates differences between layers. The slab's free faces can set its gap. The melt's height is fixed by an assumed volume for each oxide, which the added thickness mostly repeats.", "note": "This is one small glass. Its step scatters from glass to glass by 0.6 to 1.2 V, depending on the layer, so only the mean of many is a prediction. A state's shares are as the DFT code divides it among the atoms, and another division would give other shares.", "zero_of_the_shifts": "The blank only adds HfO₂ to HfO₂, which should shift nothing, yet its vacuum step lies 0.26 ± 0.05 V from that of the stack with no layer, for an unknown cause. So the zero of these shifts is unsure by about that much, and those from the blank were mostly more negative than the measured ones.", "threshold_shift_of_all_cells_V": {"mean": -0.784, "standard_error": 0.07, "cells": 127, "mean_from_the_stack_with_no_layer": -0.523}, "r2SCAN": {"vacuum_step_hafnia_less_silica_eV": -0.54, "slab_gap_eV": 2.643, "highest_filled_state_shares": {"O": 0.89, "Si": 0.0, "Hf": 0.04, "Pb": 0.06, "V": 0.0}, "lowest_empty_state_shares": {"O": 0.25, "Si": 0.0, "Hf": 0.03, "Pb": 0.01, "V": 0.71}, "threshold_shift_V": -0.007, "largest_force_left_eV_per_angstrom": 0.112, "dopants": {"Pb": {"effective_coordination_number": 3.35, "oxygen_bond_angstrom": 2.305, "share_of_its_oxygens_on_Si": 0.06, "share_of_its_oxygens_on_Hf": 0.75}, "V": {"effective_coordination_number": 3.7, "oxygen_bond_angstrom": 1.712, "share_of_its_oxygens_on_Si": 0.22, "share_of_its_oxygens_on_Hf": 0.44}}, "Si_O_Si_bridges": 46, "oxygens_on_one_Si": 4, "O_O_bonds": 0}, "structure_from_the_learned_potentials": {"cell_angstrom": [10.5, 10.5, 30.0], "elements": "O O Si Si O O O O O Si O O O Si Si Si O O Si O Si O O Si O Si O Si O O O O O O O Si Si O Si O Si Si Si O O O Si Si O Si O O O O Si O O Si O O O O O O Si O O O O O Si O Hf O O O O Hf Hf Hf O O O O O Hf O Hf O Hf O O O O Hf Hf O O Hf O O O Hf Hf Hf O O O O Hf O O Hf O O Hf Hf O O O O O O O O Hf O Hf O O O O Hf O O O Hf Hf O Hf O O Hf O O O O Pb O O O Pb Pb Pb O V O O O Pb V Pb O", "tags": "0101110001010011111010110011101101100000001000010100000110111011010100112212122211112121211122221212111212221122211211221221111211121221222112121111111111111111111", "positions_angstrom": [[4.548, 9.423, 6.402], [9.845, 3.608, 9.422], [1.286, 8.733, 9.012], [0.351, 3.56, 10.688], [4.794, 2.321, 13.373], [3.734, 1.29, 11.121], [8.358, 1.677, 8.573], [8.595, 7.397, 7.866], [8.01, 4.345, 7.678], [4.743, 6.795, 10.286], [7.079, 8.586, 5.913], [0.851, 2.052, 11.033], [4.397, 6.359, 8.79], [4.321, 5.8, 7.293], [5.819, 9.013, 11.887], [4.02, 0.976, 12.72], [8.921, 8.528, 10.167], [7.934, 5.655, 12.661], [9.333, 5.699, 11.833], [0.946, 1.65, 8.555], [9.367, 7.274, 9.297], [2.76, 8.645, 8.324], [5.934, 1.513, 9.804], [3.114, 4.598, 11.16], [8.089, 6.135, 5.687], [7.242, 4.876, 6.333], [7.165, 9.808, 11.431], [4.417, 2.149, 9.913], [5.503, 4.943, 13.155], [6.336, 0.711, 5.431], [4.967, 8.387, 10.62], [3.512, 6.18, 11.15], [6.229, 2.314, 7.47], [5.006, 10.125, 12.734], [3.038, 4.146, 12.719], [0.662, 1.818, 6.944], [0.393, 9.435, 6.337], [3.767, 2.085, 8.405], [6.037, 2.273, 5.872], [2.039, 2.406, 6.368], [8.977, 3.139, 8.142], [6.831, 1.205, 8.471], [0.539, 0.849, 9.982], [0.237, 0.528, 6.038], [6.647, 10.227, 7.85], [4.456, 2.57, 5.732], [3.451, 2.866, 6.987], [8.766, 9.755, 11.17], [1.895, 8.942, 5.895], [4.338, 3.886, 13.671], [9.952, 2.892, 6.859], [6.951, 3.549, 5.361], [3.434, 4.455, 7.269], [9.718, 8.455, 5.744], [8.378, 7.651, 6.279], [4.264, 3.71, 10.39], [1.688, 4.436, 10.428], [3.227, 8.516, 6.75], [9.494, 0.485, 10.424], [4.533, 7.052, 17.111], [2.792, 0.594, 13.651], [3.613, 6.975, 6.423], [4.089, 4.209, 15.232], [6.1, 6.059, 10.811], [6.135, 9.835, 6.352], [9.037, 6.019, 10.262], [0.512, 7.299, 9.188], [10.287, 6.804, 12.562], [0.296, 9.447, 7.95], [5.799, 5.492, 6.727], [6.391, 6.071, 12.411], [1.335, 9.905, 10.16], [1.464, 0.112, 23.109], [5.298, 8.866, 22.63], [6.411, 0.081, 21.006], [0.095, 0.116, 24.582], [9.022, 5.853, 19.387], [9.301, 1.862, 24.21], [1.463, 7.112, 23.108], [9.301, 8.861, 24.212], [3.981, 6.956, 20.267], [6.503, 3.61, 20.894], [6.258, 8.893, 19.008], [0.718, 8.674, 14.654], [5.344, 7.115, 24.588], [7.501, 7.152, 19.138], [8.155, 0.112, 24.638], [2.485, 0.222, 18.861], [2.576, 1.862, 22.826], [0.042, 5.276, 20.499], [9.238, 3.569, 20.514], [3.94, 3.618, 20.762], [0.096, 7.115, 24.583], [8.155, 3.613, 24.636], [4.048, 8.861, 24.213], [6.712, 7.112, 23.114], [3.872, 2.037, 18.716], [0.048, 5.368, 22.625], [7.847, 3.494, 19.014], [7.824, 1.863, 22.826], [9.047, 1.705, 18.83], [6.539, 1.745, 19.039], [5.152, 5.265, 20.472], [1.463, 3.612, 23.109], [4.937, 8.886, 20.496], [8.155, 7.112, 24.639], [5.344, 0.114, 24.587], [7.824, 5.363, 22.825], [1.915, 7.093, 17.769], [2.503, 3.566, 19.307], [7.826, 8.862, 22.826], [5.344, 3.614, 24.588], [4.048, 5.362, 24.214], [3.479, 8.852, 18.908], [1.286, 1.946, 18.951], [4.048, 1.861, 24.215], [7.784, 10.475, 19.373], [8.133, 7.273, 17.29], [0.049, 8.867, 22.626], [5.298, 5.367, 22.631], [0.854, 7.157, 20.894], [0.095, 3.614, 24.581], [2.903, 3.613, 24.636], [6.427, 7.022, 20.978], [1.31, 0.151, 20.977], [10.382, 1.841, 20.469], [1.029, 4.855, 18.825], [6.713, 0.111, 23.115], [0.639, 9.752, 18.638], [1.284, 3.579, 21.012], [6.4, 5.282, 18.815], [2.903, 0.112, 24.637], [5.124, 1.864, 20.512], [0.048, 1.867, 22.624], [2.577, 8.863, 22.822], [3.939, 0.184, 20.472], [9.3, 5.362, 24.211], [6.712, 3.613, 23.114], [5.297, 1.868, 22.63], [5.095, 5.014, 16.804], [9.247, 0.205, 20.822], [2.902, 7.112, 24.636], [0.06, 9.045, 20.479], [2.576, 5.363, 22.824], [10.037, 4.242, 11.925], [8.005, 10.226, 17.37], [3.78, 5.064, 18.54], [6.812, 8.182, 15.873], [6.164, 3.297, 16.898], [6.532, 5.78, 15.705], [8.753, 8.573, 19.781], [2.924, 9.418, 15.106], [7.717, 3.933, 15.331], [5.287, 1.254, 17.018], [6.14, 7.667, 12.829], [3.385, 7.126, 18.403], [2.834, 0.235, 16.921], [8.757, 4.07, 17.305], [9.498, 9.562, 12.606], [10.002, 0.532, 16.987], [9.985, 8.208, 13.64], [10.063, 5.968, 17.129], [8.715, 7.797, 14.588]]}, "structure_after_r2SCAN": {"cell_angstrom": [10.5, 10.5, 30.0], "elements": "O O Si Si O O O O O Si O O O Si Si Si O O Si O Si O O Si O Si O Si O O O O O O O Si Si O Si O Si Si Si O O O Si Si O Si O O O O Si O O Si O O O O O O Si O O O O O Si O Hf O O O O Hf Hf Hf O O O O O Hf O Hf O Hf O O O O Hf Hf O O Hf O O O Hf Hf Hf O O O O Hf O O Hf O O Hf Hf O O O O O O O O Hf O Hf O O O O Hf O O O Hf Hf O Hf O O Hf O O O O Pb O O O Pb Pb Pb O V O O O Pb V Pb O", "tags": "0101110001010011111010110011101101100000001000010100000110111011010100112212122211112121211122221212111212221122211211221221111211121221222112121111111111111111111", "positions_angstrom": [[4.548, 9.423, 6.402], [9.86, 3.6, 9.409], [1.286, 8.733, 9.012], [0.374, 3.547, 10.666], [4.814, 2.212, 13.231], [3.708, 1.198, 11.045], [8.358, 1.677, 8.573], [8.595, 7.397, 7.866], [8.01, 4.345, 7.678], [4.78, 6.754, 10.284], [7.079, 8.586, 5.913], [0.861, 2.041, 11.029], [4.397, 6.359, 8.79], [4.321, 5.8, 7.293], [5.878, 8.939, 11.877], [4.017, 0.871, 12.636], [8.917, 8.515, 10.146], [7.955, 5.585, 12.621], [9.343, 5.667, 11.794], [0.946, 1.65, 8.555], [9.371, 7.26, 9.289], [2.76, 8.645, 8.324], [5.942, 1.505, 9.803], [3.124, 4.569, 11.145], [8.089, 6.135, 5.687], [7.242, 4.876, 6.333], [7.236, 9.76, 11.499], [4.416, 2.116, 9.906], [5.482, 4.83, 13.018], [6.336, 0.711, 5.431], [5.04, 8.344, 10.587], [3.544, 6.146, 11.152], [6.229, 2.314, 7.47], [5.032, 10.05, 12.68], [3.015, 4.071, 12.686], [0.662, 1.818, 6.944], [0.393, 9.435, 6.337], [3.767, 2.085, 8.405], [6.037, 2.273, 5.872], [2.039, 2.406, 6.368], [8.977, 3.139, 8.142], [6.831, 1.205, 8.471], [0.545, 0.844, 9.975], [0.237, 0.528, 6.038], [6.647, 10.227, 7.85], [4.456, 2.57, 5.732], [3.451, 2.866, 6.987], [8.817, 9.748, 11.144], [1.895, 8.942, 5.895], [4.357, 3.762, 13.573], [9.952, 2.892, 6.859], [6.951, 3.549, 5.361], [3.434, 4.455, 7.269], [9.718, 8.455, 5.744], [8.378, 7.651, 6.279], [4.271, 3.671, 10.389], [1.704, 4.428, 10.388], [3.227, 8.516, 6.75], [9.49, 0.49, 10.369], [4.714, 6.68, 16.9], [2.804, 0.453, 13.564], [3.613, 6.975, 6.423], [4.14, 3.981, 15.144], [6.133, 6.001, 10.773], [6.135, 9.835, 6.352], [9.036, 5.992, 10.227], [0.512, 7.299, 9.188], [10.317, 6.783, 12.477], [0.296, 9.447, 7.95], [5.799, 5.492, 6.727], [6.408, 5.987, 12.385], [1.335, 9.9, 10.159], [1.629, -0.344, 22.788], [5.464, 8.41, 22.308], [6.592, -0.371, 20.685], [0.26, -0.34, 24.26], [9.242, 5.458, 19.045], [9.466, 1.405, 23.888], [1.628, 6.656, 22.786], [9.466, 8.404, 23.89], [4.147, 6.527, 20.023], [6.671, 3.148, 20.554], [6.425, 8.456, 18.673], [0.757, 8.604, 14.627], [5.509, 6.659, 24.266], [7.684, 6.702, 18.851], [8.32, -0.345, 24.316], [2.646, -0.229, 18.6], [2.74, 1.406, 22.504], [0.221, 4.823, 20.175], [9.406, 3.137, 20.162], [4.104, 3.161, 20.459], [0.261, 6.659, 24.261], [8.32, 3.156, 24.315], [4.213, 8.404, 23.891], [6.877, 6.656, 22.792], [4.028, 1.596, 18.405], [0.213, 4.912, 22.303], [7.99, 3.002, 18.69], [7.988, 1.406, 22.504], [9.197, 1.238, 18.528], [6.685, 1.258, 18.702], [5.3, 4.827, 20.171], [1.628, 3.156, 22.787], [5.107, 8.44, 20.188], [8.32, 6.655, 24.317], [5.509, -0.342, 24.265], [7.989, 4.907, 22.503], [2.063, 6.662, 17.476], [2.67, 3.123, 18.992], [7.991, 8.405, 22.504], [5.509, 3.158, 24.267], [4.212, 4.905, 23.893], [3.593, 8.4, 18.684], [1.438, 1.5, 18.637], [4.213, 1.405, 23.893], [7.962, 10.025, 19.087], [8.233, 6.864, 16.983], [0.214, 8.41, 22.304], [5.462, 4.911, 22.309], [1.031, 6.7, 20.571], [0.26, 3.157, 24.259], [3.068, 3.157, 24.315], [6.598, 6.581, 20.66], [1.482, -0.305, 20.643], [10.543, 1.4, 20.157], [1.196, 4.393, 18.488], [6.878, -0.345, 22.793], [0.795, 9.309, 18.323], [1.454, 3.13, 20.687], [6.584, 4.852, 18.522], [3.068, -0.344, 24.315], [5.293, 1.423, 20.199], [0.213, 1.411, 22.302], [2.742, 8.406, 22.5], [4.118, -0.247, 20.178], [9.465, 4.906, 23.889], [6.877, 3.156, 22.792], [5.462, 1.411, 22.309], [5.384, 4.703, 16.576], [9.422, -0.246, 20.524], [3.067, 6.656, 24.314], [0.228, 8.585, 20.164], [2.741, 4.906, 22.502], [10.059, 4.219, 11.902], [8.206, 9.773, 17.048], [3.95, 4.674, 18.323], [6.956, 8.19, 15.895], [6.319, 2.893, 16.669], [6.754, 5.304, 15.374], [8.922, 8.136, 19.475], [3.037, 9.104, 14.803], [7.864, 3.452, 15.032], [5.363, 0.905, 16.668], [6.15, 7.58, 12.803], [3.522, 6.673, 18.146], [2.974, -0.216, 16.652], [8.919, 3.614, 17.007], [9.694, 9.583, 12.495], [10.251, 0.115, 16.682], [10.054, 8.205, 13.541], [10.211, 5.507, 16.838], [8.696, 7.926, 14.379]]}, "run_times": ["melt and quench of 2 cells with the learned potential PET-MAD, 64 runs (163 atoms): 3,244 to 5,828 s each on 4 vCPUs (AMD EPYC, Intel Xeon).", "r²SCAN relaxation, 127 runs (163 atoms): 108 to 819 s each on 16 vCPUs (AMD EPYC, Intel Xeon).", "HSE06 single point, 4 runs (163 atoms): 756 to 891 s each on 16 vCPUs (AMD EPYC)."]}